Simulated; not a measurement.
{"formula": "SrMg4Pd", "space_group": "Pmma", "property": "surface energy and work function", "of": {"face": "(1 0 0)", "termination": "half a plane of Mg, with Mg at 0.59 Å and SrMgPd at 2.21 Å beneath it as cut"}, "method": {"name": "r²SCAN on a slab", "program": "dft", "known_error": "In our r²SCAN tests, work functions were 0.2 eV too low on average and up to 0.7 (37 faces of 16 crystals), and five elements' mean surface energies within 21% of measurement; compounds' are untested."}, "notes": ["The surface stress is rough: in our test on one face of a metal, it went from 0.8 to 1.9 N/m with the mesh and the thickness.", "The cut leaves half of one plane on each side, and a face that ends in a whole plane can have very different values.", "The cut breaks 20.6 Mg–Mg (3.10 to 3.53 Å), 14.7 Sr–Mg (3.66 to 3.89 Å) and 2.9 Mg–Pd (2.66 Å) bonds per nm², for the two new faces together.", "The slab is bare and stoichiometric. A learned potential (PET-OMat) chose its cut and starting positions, from which r²SCAN relaxed it. A reconstruction may have been missed, and no other thickness was tried."], "values": {"surface_energy_J_per_m2": 0.81, "work_function_eV": 3.29, "tensile_surface_stress_averaged_over_directions_N_per_m": 0.4, "outer_atoms_move_out_from_slab_middle_A": {"Mg": -0.1}}, "structure": {"cell": {"a": 8.824, "b": 4.324, "c": 7.85}, "sites": [["Sr", "2e", 0.25, 0, 0.4075], ["Mg", "2a", 0, 0, 0], ["Mg", "2f", 0.25, 0.5, 0.0388], ["Mg", "4j", 0.0674, 0.5, 0.7117], ["Pd", "2e", 0.25, 0, 0.8104]], "relaxed_in": "r²SCAN", "starting_structure": "a calculated one from the Open Quantum Materials Database", "slab": {"atoms": 48, "thickness_A": 17.6, "surface_cell": {"a": 4.32, "b": 15.7, "gamma": 90.0}}}, "ground_state": {"method": "r²SCAN", "program": "dft", "energy_above_hull_meV_per_atom": 3, "magnetic_order": "none"}, "notes_on_the_results": {"notes": ["Another cut of this face gives 0.81 J/m², as the mean of its two sides."]}, "run_times": {"this_property": ["The learned potential PET-OMat, first guess at the structure, which DFT may not use (12 atoms): 12 s on 4 vCPUs (AMD EPYC).", "The learned potential PET-OMat, screening and relaxations of candidate slabs, 3 runs (at most 112 atoms): from 39 s (1 face) to 4.2 min (13 faces) on 16 vCPUs (AMD EPYC), summing to 5.7 min.", "r²SCAN relaxation in a fixed cell, 5 runs (cell with vacuum): from 28 s (24 atoms, 45 k-points, 4 steps) to 68 s (48 atoms, 18 k-points, 4 steps) on 16 vCPUs, summing to 3.9 min.", "r²SCAN single point, 10 runs: from 12 s (12 atoms, 728 k-points) to 2.6 min (48 atoms, 52 k-points, cell with vacuum) on 16 vCPUs, summing to 10 min.", "Together these used 5.2 vCPU-hours.", "These runs were for 5 cuts of its faces together."]}}